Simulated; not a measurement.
{"formula": "SrCoGa3", "space_group": "P6_3/mmc", "property": "orbital make-up of the electronic states", "method": {"name": "r²SCAN, with Löwdin's projections of the states", "program": "our DFT code", "known_error": "In our tests on 61 crystals, our DFT code and VASP agreed within 0.05 eV on a centre and 1 point on a share nine times in ten, but another choice of orbitals often changes a share by 10 to 60% of itself, and typically moves a centre by 0.1 eV, or by 0.3 for an early metal's d and 0.7 for a metal's p."}, "notes": ["Our DFT code projects the states on free atoms' orbitals, made orthogonal by Löwdin's method, and our own script averages over energy, so counts and shares are approximate.", "A shell's centre is the mean energy of the middle 80% of its filled states, over all its element's atoms, and its marks are the means around their 10% and 90% points. Its count includes its share of the bonds, so a formally empty shell has one too.", "Energies are from the Fermi level, and states are counted down to −12 eV, or −17 for Ga 4s and Ga 4p. A shell may have gaps between its marks, so its centre is a mean and needn't be a level. Weight in a distant band can pull a mark far out, and the centre too.", "Densities of states are of both spins, and are converged to about 5%, except beside narrow peaks and in dips. Those at the Fermi level are averaged over about 0.1 eV, so beside a steep edge they take in its tail.", "The rest of the states lies in shells that aren't named, such as most elements' outer s, or in no orbital, as between the atoms. Most metals' empty p shells aren't projected on, so their neighbours' counts and shares take in part of that weight.", "The empty d shell of Sr is projected on for the shares, and not for the counts.", "The d shell of Sr is wide enough to take in part of the neighbours' states, so its weight at the Fermi level can be too high.", "The remaining notes are on the crystal's structure and ground state.", "r²SCAN puts the magnetic metals Cr, Fe and Co too low in energy beside many of their compounds, so one that has been made can seem unstable, most of all where that element is among its competing phases."], "caution": "The crystal's structure or ground state is in some doubt; see the notes after the results.", "structure": {"cell": {"a": 6.45, "c": 10.614}, "sites": [["Sr", "2a", 0, 0, 0], ["Sr", "2c", "1/3", "2/3", 0.25], ["Co", "4f", "1/3", "2/3", 0.6209], ["Ga", "6g", 0.5, 0, 0], ["Ga", "6h", 0.8477, 0.6954, 0.25]], "relaxed_in": "r²SCAN", "starting_structure": "a calculated one from the Alexandria database"}, "values": {"filled_shells": {"Co 3d": {"electrons_per_atom": 8.0, "centre_eV": -2.08, "lower_mark_eV": -3.4, "upper_mark_eV": -0.9}, "Ga 4s": {"electrons_per_atom": 1.3, "centre_eV": -6.35, "lower_mark_eV": -8.7, "upper_mark_eV": -3.5}, "Ga 4p": {"electrons_per_atom": 2.2, "centre_eV": -2.88, "lower_mark_eV": -7.0, "upper_mark_eV": -0.8}}, "states_at_the_fermi_level_per_eV_per_atom": 0.23, "mean_states_per_eV_per_atom_in_ranges_from_the_fermi_level": {"−1.5 to 0 eV": 0.55, "−0.3 to 0 eV": 0.21, "0 to 0.3 eV": 0.44, "0 to 1.5 eV": 0.46}, "shares_at_the_fermi_level_percent": {"Co 3d": 46, "Ga 4p": 31, "Sr 4d": 15, "Ga 4s": 4, "the rest": 3}, "states_at_the_fermi_level_per_eV_per_atom_of_its_element": {"Sr 4d": 0.18, "Co 3d": 0.54, "Ga 4s": 0.016, "Ga 4p": 0.12}}, "ground_state": {"method": "r²SCAN", "program": "our DFT code", "energy_above_hull_meV_per_atom": 96, "magnetic_order": "ferromagnetic", "kind_of_order_is_decided_in_this_method": false}, "notes_on_the_results": {"notes": ["Within 1.5 eV of the Fermi level the density of states, per eV and atom and averaged over about 0.1 eV, is highest (1.05) at −1.05 eV. It stays above half of that from −1.43 to −0.73 eV. Within 1.5 eV of the Fermi level it is lowest (0.18) at −0.10 eV.", "The remaining notes are on the crystal's structure and ground state.", "The magnetic order is undecided, since the lowest states are too close to rank with confidence. DFT often gives a metal weak moments that the real one lacks, so this one's may not be real."]}, "run_times": {"this_property": ["Our DFT code, r²SCAN single point with density of states, 2 runs (20 atoms, 196 k-points, 1,008-point k-mesh for the density of states, spin-polarised): 2.8 to 3.1 min each on 16 vCPUs (Intel Xeon).", "Of these, the runs added for the analysis of the shells (methods run: r²SCAN) used 50 vCPU-minutes.", "Of these, the runs added for the analysis of the Fermi level (methods run: r²SCAN) used 44 vCPU-minutes.", "A calculation may also rest on runs that weren't added for it."]}}